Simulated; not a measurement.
{"formula": "Sr2PtAmO6", "space_group": "P2_1/c", "property": "band gap", "method": {"name": "HSE06, without phonons or spin–orbit coupling", "program": "our DFT code", "known_error": "We have no test on such magnets, and in our tests on four magnetic dioxides of actinides HSE06 missed the measured gap by 0.3 eV on average."}, "notes": ["The least direct gap is taken within one spin.", "With americium this gap may depend on the code: in our one test, of its diiodide, VASP's was 0.4 eV narrower than our DFT code's.", "Spin–orbit coupling, which is left out, splits a partly filled f shell, and may change this gap markedly.", "Coordinates of k are in the reciprocal axes of the conventional cell.", "The remaining notes are on the crystal's structure and ground state.", "Nearly all the compounds of Am from which the hull is built are copies of like elements' compounds, so a missing competing phase is likelier than usual.", "A partly filled 5f shell has several states in r²SCAN, and a calculation can end in one that is up to 0.1 eV per atom above the lowest, with another gap and another ranking of the magnetic orders. In our tests against measurement, r²SCAN bound trivalent americium too weakly, by about 0.8 eV for each Am atom, and tetravalent by 0.4. So it can make americium divalent where it really isn't.", "The ground state's moments on americium are the spins alone, without the orbital moments that spin–orbit coupling brings. In trivalent americium, the usual kind, the orbital moment cancels the spin, so americium may really have no moment.", "r²SCAN puts the filled 5f levels of americium too high and the empty ones too low, so the real gap may be much wider than r²SCAN's, as it was by 1.5 to 2 eV in our tests of three dioxides.", "r²SCAN can choose the wrong magnetic order, or give one to a crystal that really has none."], "values": {"band_gap_eV": 2.0, "gap_type": "indirect", "valence_top_at": "zone-boundary point k = (0, 0.5, 0.5)", "conduction_bottom_at": "zone-boundary point k = (0.5, 0, 0)", "least_direct_gap_eV": 2.04, "least_direct_gap_at": "zone-boundary point k = (0, 0.5, 0.5)", "band_gap_with_spin_orbit_eV": null}, "structure": {"cell": {"a": 5.827, "b": 5.88, "c": 9.933, "beta": 124.95}, "sites": [["Sr", "4e", 0.2373, 0.038, 0.7476], ["Pt", "2a", 0, 0, 0], ["Am", "2d", 0.5, 0, 0.5], ["O", "4e", 0.1596, 0.2229, 0.4582], ["O", "4e", 0.2311, 0.7052, 0.459], ["O", "4e", 0.3208, 0.0215, 0.2394]], "relaxed_in": "r²SCAN", "starting_structure": "a guess, made by putting other elements into another crystal's structure, with its cell estimated from like compounds, by learned potentials and a fit to DFT's volumes"}, "ground_state": {"method": "r²SCAN", "program": "our DFT code", "energy_above_hull_meV_per_atom": 0, "band_gap_eV": 0.52, "band_gap_with_spin_orbit_eV": 0.51, "magnetic_order": "ferromagnetic"}, "notes_on_the_results": {"notes": ["Both edges belong to the majority spin.", "HSE06 with spin–orbit coupling isn't set up here for magnets. The change that the coupling makes in r²SCAN would leave a gap of 1.98 eV, but what it does to this partly filled shell there needn't hold in HSE06."]}, "run_times": {"this_property": ["Our DFT code, HSE06 single point with band energies, 2 runs (20 atoms, 30 k-points, bands at 7 k-points, spin-polarised): 8.1 to 9.9 min each on 16 vCPUs (Intel Xeon).", "Our DFT code, PBEsol+U single point, 2 runs (20 atoms, 8 k-points, spin-polarised): 29 to 46 s each on 4 vCPUs (Intel Xeon).", "Our DFT code, PBEsol+U search for the lowest filling of the orbitals (20 atoms, 8 k-points, spin-polarised, light settings): 3.3 min on 4 vCPUs (Intel Xeon).", "Together these used 5.1 vCPU-hours."]}}